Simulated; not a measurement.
{"formula": "Cs2LiTlF6", "space_group": "Fm-3m", "property": "spin–orbit splittings at the band edges", "method": {"name": "r²SCAN with spin–orbit coupling", "program": "dft", "known_error": "In our tests on 11 semiconductors with no atom heavier than tellurium, r²SCAN's split-off energies were typically 5% under the measured ones (in Carrier and Wei, arXiv:cond-mat/0403409), while its gaps are usually too narrow, and its spin splittings have had only one test against measurement (Sakano et al., arXiv:1205.3005)."}, "notes": ["The bands, and so the gap, were made self-consistent with spin–orbit coupling, with no atom moved.", "The crystal has an inversion, which with time reversal keeps every level twofold, so no band's spins are split.", "The remaining notes are on the crystal's structure and ground state.", "The gap of a halide in r²SCAN is typically 25 to 35% too narrow, by our tests."], "values": {"r²SCAN_gap_without_the_coupling_eV": 4.2, "r²SCAN_gap_with_the_coupling_eV": 4.18, "valence_top_at": "Γ", "conduction_bottom_at": "Γ", "valence_spin_splitting_meV": 0, "valence_spin_splitting_coefficient_α_eV_Å": 0, "conduction_spin_splitting_meV": 0, "conduction_spin_splitting_coefficient_α_eV_Å": 0}, "structure": {"cell": {"a": 8.766}, "sites": [["Cs", "8c", 0.25, 0.25, 0.25], ["Li", "4a", 0, 0, 0], ["Tl", "4b", 0.5, 0.5, 0.5], ["F", "24e", 0.25, 0, 0]], "relaxed_in": "r²SCAN", "starting_structure": "a calculated one from the Materials Project"}, "ground_state": {"method": "r²SCAN", "program": "dft", "energy_above_hull_meV_per_atom": 19, "magnetic_order": "none"}, "notes_on_the_results": {"notes": ["Without the coupling, neither edge is a threefold level that lies clear of the other bands, so no split-off energy is given."]}, "run_times": {"this_property": ["r²SCAN+SOC single point with band energies (10 atoms, 4×4×4 k-mesh, with a search for the band edges over many further k-points): 7 s on 16 vCPUs (Intel Xeon)."]}}